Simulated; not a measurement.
{"formula": "Cr3Pd12Al", "space_group": "P4/mmm", "property": "magnetic ground state among collinear orders", "method": {"name": "r²SCAN", "program": "dft", "known_error": "On metals of V to Ni other than oxides and halides in our tests, it told rightly whether a magnet has a net moment or is an antiferromagnet in 82 of 96, made strong magnets' net moments 14% too large on average, and gave moments to 13 of 22 that have no magnetic order. Its competing phases and elements may have used any of our builds. Put on one zero, their energies agreed within 0.13 meV per atom in nine of ten, but about one magnetic run in fifty ended in another state."}, "notes": ["The moments are spins alone, and a site's is that within a sphere whose radius is about 0.4 of its atom's shortest bond.", "A label such as Cr1 counts that element's sites, in the structure's order.", "r²SCAN puts the magnetic metals Cr, Fe and Co too low in energy beside many of their compounds, so one that has been made can seem unstable, most of all where that element is among its competing phases.", "Plain r²SCAN's moments in the antiferromagnetic metals that we tested were about right where the measured ones are large, but 1 to 2 μB too high where those are about 2 μB or less. Plain r²SCAN also gives moments, small or large, to many metals that have no magnetic order."], "caution": "Some of these results are doubtful; see the notes after them.", "values": {"magnetic_order": "antiferromagnetic", "kind_of_order_is_decided_in_this_method": true, "net_moment_μB_per_formula_unit": 0.0, "site_moments_μB": {"Cr1": [3.45, -3.45], "Cr2": [3.41, -3.41]}, "list_of_orders": [{"order": "the ground state's order (spins opposed in all of the Cr1–Cr2 pairs at 3.88 Å, all of the Cr1–Cr1 pairs at 3.89 Å and none of the Cr2–Cr2 pairs at 7.74 Å)", "energy_meV_per_magnetic_atom": -126}, {"order": "spins opposed in all of the Cr1–Cr2 pairs at 3.88 Å, all of the Cr1–Cr1 pairs at 3.89 Å and all of the Cr2–Cr2 pairs at 7.74 Å", "energy_meV_per_magnetic_atom": -126}, {"order": "spins opposed in half of the Cr1–Cr2 pairs at 3.88 Å, none of the Cr1–Cr1 pairs at 3.89 Å and all of the Cr2–Cr2 pairs at 7.74 Å", "energy_meV_per_magnetic_atom": -11.1}, {"order": "parallel spins", "energy_meV_per_magnetic_atom": 0}]}, "structure": {"cell": {"a": 3.894, "c": 15.486}, "sites": [["Cr", "1a", 0, 0, 0], ["Cr", "2g", 0, 0, 0.2503], ["Pd", "1c", 0.5, 0.5, 0], ["Pd", "1d", 0.5, 0.5, 0.5], ["Pd", "2h", 0.5, 0.5, 0.2512], ["Pd", "4i", 0, 0.5, 0.1255], ["Pd", "4i", 0, 0.5, 0.3774], ["Al", "1b", 0, 0, 0.5]], "relaxed_in": "r²SCAN", "starting_structure": "a calculated one from the Alexandria database"}, "ground_state": {"method": "r²SCAN", "program": "dft", "energy_above_hull_meV_per_atom": 12}, "notes_on_the_results": {"notes": ["By their coarse meshes of k-points, the list's energies can be several meV off.", "Spins are opposed in all of the Cr1–Cr2 pairs at 3.88 Å and in all of the Cr1–Cr1 pairs at 3.89 Å.", "This is the lowest state found from 13 collinear starts. The list's distances and energies, per Cr, are from rougher runs with fewer k-points, on the structure relaxed from parallel spins. With the full k-points, and relaxed only where that promised a gain, this state lies 131 meV per Cr below parallel spins. Relaxing this order promised next to no gain, so its structure is the one to which the parallel start relaxed. The list leaves out further states, from −7.8 up."]}}